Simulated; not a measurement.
{"formula": "Y3ZrCu4", "space_group": "P4/mmm", "property": "optical response and colour of a metal", "method": {"name": "r²SCAN", "program": "dft", "known_error": "In our tests on 21 metals, its reflectance near 633 nm missed the measured one by 4 percentage points in the median, but by 19 to 28 in copper, TiN and AuAl₂, and in an earlier test by 38 in VN."}, "notes": ["The spectrum is that of independent particles, without local fields or spin–orbit coupling. The free electrons' damping isn't calculated, but taken as 0.1 eV. The transitions between bands are smeared by 0.1 eV, and their lifetimes, which would smooth peaks and dips, are left out.", "A reflectance is a flat surface's at normal incidence, and the colour is that of its mirror reflection in daylight. They and ε are means over polarisations. The film is free-standing and has that mean ε, and the sunlight is AM1.5G. The sphere is far smaller than the wavelength, and a value for a range is a mean over photon energy. The dip is the lowest clear local minimum from 390 to 750 nm, and its place is only rough.", "r²SCAN puts the filled d bands of Cu too high, so any transitions from them begin too low, in a true metal by some tenths of an eV. These are the figures of the magnetic order that is given, and can change much with that order. The plasma energy and colour can be far off if the moments are false.", "The lowest plasmon is taken as the first energy at which ε₁ rises through zero with an ε₂ under 2, or under 5 if that zero is sharp. The strongest peak of energy loss can lie far higher. Over 8 eV ε₁ often grazes zero, so the plasmon can be many eV wide, and another zero could have counted. Its energy hasn't been tested against measurement."], "caution": "The crystal's structure or ground state is in some doubt; see the notes after the results.", "structure": {"cell": {"a": 3.407, "c": 13.689}, "sites": [["Y", "1a", 0, 0, 0], ["Y", "2g", 0, 0, 0.2558], ["Zr", "1b", 0, 0, 0.5], ["Cu", "2h", 0.5, 0.5, 0.1259], ["Cu", "2h", 0.5, 0.5, 0.3967]], "relaxed_in": "r²SCAN", "starting_structure": "a calculated one from the Alexandria database"}, "values": {"unscreened_plasma_energy_of_free_electrons_eV": 4.01, "least_unscreened_plasma_energy_over_polarisations_eV": 2.68, "polarisation_of_plasmon_and_onset": "across c", "lowest_plasmon_eV": 12.42, "interband_onset_eV": null, "reflectance_percent": {"450 nm": 36, "550 nm": 42, "633 nm": 47, "650 nm": 49}, "permittivity_at_633_nm": {"ε1": -2.5, "ε2": 9.0}, "dip_in_reflectance": {"wavelength_nm": 410, "reflectance_percent": 32}, "interband_ε2": {"0.5 eV": 82, "0.75 eV": 63, "1 eV": 35, "1.25 eV": 18, "1.5 eV": 11, "2 eV": 8.8, "3 eV": 7.3, "5 eV": 8.9}, "plasmonic_quality_−ε1/ε2_at_633_nm": 0.28, "colour_CIELAB": {"L*": 71, "a*": 0, "b*": 7, "C*": 7}, "sunlight_absorbed_by_an_opaque_piece_percent": 41, "daylight_through_a_10_nm_film_percent": 43, "width_of_hyperbolic_range_eV": 0.0, "absorption_of_a_small_sphere_in_water_um2_per_um3": {"400 to 700 nm": 26, "700 to 1350 nm": 7.3}, "mean_interband_ε2_from_800_to_2500_nm": 39}, "ground_state": {"method": "r²SCAN", "program": "dft", "energy_above_hull_meV_per_atom": 41, "magnetic_order": "ferromagnetic", "kind_of_order_is_decided_in_this_method": false}, "notes_on_the_results": {"notes": ["The free electrons' plasma energy is 4.01 eV (4.5 across c and 2.7 along c). The plasmon is given for light polarised across c, where the crystal conducts best. That polarisation's ε₁ first rises through zero at 2.72 eV, but with an ε₂ of 7.8 that is too damped to count as a plasmon. The lowest zero that is sharp, or has little loss, is the plasmon at 12.42 eV.", "Up to 8 eV, the mean ε₂ of the transitions between bands has a local peak of 11 at 4.3 eV. For light polarised across c, the ε₂ of the transitions between bands is already over 1 at 0.3 eV, the lowest energy that is looked at, so no onset is given. A clear window, in which it stays under 1 just above the plasmon, is looked for only where the plasmon lies under 5 eV.", "At 633 nm, depending on the polarisation, it reflects 48% across c and 45% along c, a contrast of 3 points.", "Between 0.5 and 5 eV, a small sphere of it in water absorbs with its most prominent peak at 2.77 eV, where its cross-section for each volume is 30 μm² per μm³ and ε is 0.31 + 7.5i for the polarisation that absorbs most. By 5 eV that cross-section has risen further, to 58. The sphere's plasmon needs ε₁ near −3.5 and a small ε₂.", "From 2.36 eV to 2.72 eV, ε₁ is negative for one polarisation and positive for another, and that is the widest of several such stretches. But to count as hyperbolic it has to be larger in size than ε₂ in both, and no such range is 0.05 eV wide. Within that stretch it comes nearest at 2.54 eV, where ε is −0.70 + 8.9i across c and 0.65 + 8.3i along c.", "The remaining notes are on the crystal's structure and ground state.", "The magnetic order is undecided, since the lowest states are too close to rank with confidence. DFT often gives a metal weak moments that the real one lacks, so this one's may not be real."]}, "run_times": {"this_property": ["r²SCAN single point with independent-particle optics (8 atoms, 576 k-points, 288-point k-mesh for the optics, 131 bands, k·p interpolation between the k-points, spin-polarised): 3.4 min on 4 vCPUs (AMD EPYC)."]}}